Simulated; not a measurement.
{"material": "amorphous Ge₄₉Se₅₁", "family": "infrared chalcogenide glasses", "design": {"base": "Se", "second": "Ge", "second_percent": 49, "third": null, "third_percent": 0, "fourth": null, "fourth_percent": 0}, "nominal_atomic_percent": {"Ge": 49.0, "Se": 51.0}, "method": "One cell of this glass, which learned potentials quenched from the melt and DFT then relaxed. One cell's values scatter about the glass's. The melts were cooled under a load, which was chosen to bring six trial glasses near their measured densities. So fast a quench leaves more disorder than a real glass has, and the composition may really crystallise or unmix. VASP then calculated the cells in r²SCAN+rVV10 at one k-point, without spin. A learned potential proposes how the ions follow a strain or a field, and directions in which it slides are pinned. That can leave one cell's modulus a fifth too high. The moduli are Voigt's averages, an upper bound. Neighbours are counted within 0.4 Å of the sum of their covalent radii but not across four-membered rings, and their means are over the atoms. The mean bond length averages each kind of bond's median. The formation energy is from the elements' crystals and molecules, with no correction. The electrons' responses are plain r²SCAN's. The spectrum is of independent electrons on a finer mesh, with the empty bands raised by HSE06's shift. Tauc's line is fitted where α is 100,000 to 400,000 per cm. The index is at 1550 nm, from that spectrum alone. The index leaves out the defects' absorption, below the Tauc gap or under 0.25 eV in r²SCAN. A nearly gapless cell's index can be a fifth from the others'.", "check_against_measurements": {"summary": "Against measurements on chalcogenide films and glasses, this method's mean error, and its root-mean-square error in a change, were: density 3% low and 4% (32 cases, and 1 with no value); Young's modulus 14% low and 20% (32 cases); index 7% high and 11% (18 cases); dielectric constant κ 4% high and 24% (8 cases, and 2 with no value); Tauc gap 22% low and 29% (27 cases). Over amorphous materials of all sorts, they were 1% high and 2% for 50 bond lengths, and 1% high and 13% for 53 coordination numbers. Between like materials the Tauc gap did no better than predicting no change. There were too few cases to judge dielectric constant κ. No formation energy or thermal conductivity was compared.", "properties": {"density": {"bar": "met", "least_change_taken_as_resolved": "10%"}, "Young's modulus": {"bar": "missed, with an error in a change of 20%, against a bar of 13% and 44% for predicting no change", "least_change_taken_as_resolved": "22%"}, "refractive index": {"bar": "missed, with an error in a change of 11%, against a bar of 3.5% and 22% for predicting no change", "least_change_taken_as_resolved": "13%"}, "mean bond length": {"bar": "missed, with an error in a change of 2.7% among films, against a bar of 2% and 22% for predicting no change", "least_change_taken_as_resolved": "4%"}, "mean coordination number": {"bar": "missed, with an error in a change of 13% (15% among films), against a bar of 10% and 69% for predicting no change", "least_change_taken_as_resolved": "17%"}}, "failed": {"Tauc gap, between like materials": "an error in a change of 29%, against a bar of 9% and 24% for predicting no change"}}, "atoms_in_the_cell": {"Ge": 49, "Se": 51}, "density_g_per_cm3": 4.79, "youngs_modulus_gpa": 34.023, "mean_coordination": 2.98, "mean_bond_length_angstrom": 2.471, "formation_energy_ev_per_atom": -0.134, "static_dielectric_constant": 20.373, "refractive_index": 3.589, "tauc_gap_ev": 0.787, "bulk_modulus_gpa": 23.861, "shear_modulus_gpa": 13.476, "electronic_dielectric_constant": 11.427, "hse06_gap_between_levels_at_gamma_ev": 0.82, "failures": [], "structure_from_the_learned_potential": {"cubic_cell_side_angstrom": 13.736, "positions_angstrom": {"Ge": [[9.976, 10.538, 7.655], [3.84, 5.834, 12.986], [0.219, 1.612, 0.5], [7.27, 2.798, 10.096], [1.683, 9.615, 10.326], [1.093, 11.298, 3.141], [12.671, 0.835, 12.292], [8.963, 7.886, 11.523], [11.832, 12.923, 8.223], [7.527, 5.88, 11.753], [10.312, 7.132, 7.007], [6.881, 4.883, 5.937], [11.341, 4.753, 12.611], [0.324, 7.028, 7.944], [6.24, 8.519, 0.45], [8.442, 5.629, 4.156], [9.021, 12.942, 2.355], [12.729, 10.639, 1.913], [6.414, 12.443, 9.16], [3.424, 0.919, 9.395], [11.488, 10.131, 11.365], [11.438, 12.772, 1.644], [13.119, 9.647, 13.304], [3.199, 10.125, 2.216], [13.675, 1.842, 9.491], [11.898, 3.208, 6.335], [11.182, 4.223, 2.542], [0.63, 4.012, 6.013], [0.173, 4.829, 2.689], [12.955, 0.768, 2.603], [5.588, 7.735, 4.121], [7.043, 10.766, 11.661], [3.138, 11.372, 9.318], [13.102, 7.262, 0.223], [4.098, 12.754, 6.346], [12.625, 9.849, 5.537], [1.084, 3.933, 0.566], [5.822, 12.742, 2.238], [3.91, 4.873, 10.529], [6.659, 12.111, 4.501], [1.479, 3.821, 9.526], [5.568, 8.394, 9.527], [9.478, 0.327, 8.196], [6.552, 2.251, 2.735], [12.182, 8.672, 7.782], [8.042, 3.969, 7.963], [3.108, 7.669, 1.153], [3.838, 0.331, 0.169], [3.508, 5.036, 5.157]], "Se": [[1.976, 12.824, 7.861], [8.502, 10.896, 3.401], [0.475, 13.616, 10.729], [2.525, 3.331, 7.353], [13.1, 1.124, 7.231], [5.411, 0.624, 7.846], [4.25, 0.795, 2.659], [8.261, 0.631, 10.305], [5.598, 6.875, 6.386], [5.059, 2.668, 11.015], [11.343, 11.918, 5.891], [8.847, 8.874, 6.307], [4.817, 10.71, 7.732], [1.218, 10.094, 5.222], [0.879, 7.209, 2.195], [6.272, 5.979, 0.043], [8.524, 3.771, 11.917], [11.64, 2.32, 10.714], [7.769, 7.747, 3.217], [11.21, 7.643, 10.93], [0.325, 5.439, 12.544], [11.07, 12.963, 13.026], [8.05, 0.627, 4.071], [0.802, 13.498, 4.065], [7.988, 9.253, 9.794], [11.5, 2.056, 4.033], [5.509, 3.195, 4.988], [9.043, 2.214, 6.738], [4.104, 12.773, 10.956], [1.823, 3.463, 3.895], [6.139, 5.928, 9.807], [7.478, 13.483, 0.591], [4.553, 11.44, 0.642], [3.44, 3.71, 0.395], [5.09, 9.142, 11.897], [11.699, 9.097, 3.422], [9.568, 5.594, 8.766], [1.735, 9.725, 12.728], [8.593, 4.132, 2.401], [10.973, 6.505, 0.85], [4.639, 9.903, 4.199], [0.994, 6.435, 5.713], [10.665, 5.878, 4.94], [8.561, 9.288, 13.427], [11.227, 2.89, 0.495], [4.315, 6.186, 2.864], [2.288, 7.543, 9.308], [13.276, 10.349, 9.596], [1.554, 13.32, 0.348], [13.16, 5.037, 8.874], [8.137, 12.281, 7.204]]}}, "structure_relaxed_by_dft": {"cubic_cell_side_angstrom": 13.803, "positions_angstrom": {"Ge": [[10.059, 10.57, 7.844], [3.539, 6.09, 12.971], [0.203, 1.67, 0.594], [7.415, 2.72, 10.062], [1.668, 9.709, 10.511], [1.085, 11.37, 3.18], [12.814, 0.915, 12.409], [8.855, 7.864, 11.479], [12.004, 12.964, 8.293], [7.371, 5.857, 11.634], [10.503, 7.063, 7.026], [6.964, 4.88, 5.888], [11.306, 4.774, 12.628], [0.453, 7.129, 8.005], [6.034, 8.48, 0.34], [8.506, 5.707, 4.125], [9.102, 13.041, 2.294], [12.773, 10.728, 1.948], [6.516, 12.461, 9.13], [3.561, 0.917, 9.517], [11.498, 10.188, 11.459], [11.52, 12.891, 1.635], [13.108, 9.692, 13.406], [3.233, 10.217, 2.331], [0.055, 1.874, 9.578], [11.999, 3.245, 6.328], [11.134, 4.293, 2.408], [0.727, 4.033, 5.963], [0.064, 4.929, 2.855], [13.004, 0.806, 2.679], [5.619, 7.839, 4.184], [7.004, 10.758, 11.713], [3.167, 11.404, 9.44], [13.085, 7.308, 0.267], [4.033, 12.763, 6.421], [12.722, 9.79, 5.62], [0.935, 4.044, 0.664], [5.898, 12.791, 2.18], [3.885, 4.562, 10.882], [6.773, 12.392, 4.508], [1.712, 3.765, 9.401], [5.463, 8.346, 9.486], [9.607, 0.232, 8.202], [6.482, 2.366, 2.553], [12.258, 8.679, 7.9], [8.144, 3.934, 7.925], [3.035, 7.832, 1.275], [3.802, 0.217, 0.142], [3.593, 5.056, 5.176]], "Se": [[1.999, 12.861, 7.983], [8.625, 11.095, 3.516], [0.672, 0.022, 10.922], [2.705, 3.246, 7.255], [13.242, 1.159, 7.328], [5.473, 0.587, 7.859], [4.305, 0.782, 2.617], [8.472, 0.587, 10.337], [5.662, 6.873, 6.417], [5.213, 2.46, 11.086], [11.477, 11.923, 6.051], [9.069, 8.864, 6.379], [4.835, 10.717, 7.801], [1.232, 10.122, 5.231], [0.739, 7.316, 2.246], [6.081, 5.982, 13.66], [8.489, 3.8, 11.953], [11.824, 2.394, 10.771], [7.793, 7.839, 3.262], [11.149, 7.695, 10.975], [0.212, 5.511, 12.635], [11.239, 13.04, 13.05], [8.092, 0.79, 3.882], [0.69, 13.508, 4.194], [7.901, 9.237, 9.759], [11.523, 2.07, 4.082], [5.617, 3.171, 4.896], [9.284, 2.177, 6.792], [4.194, 12.807, 11.047], [1.932, 3.552, 3.838], [5.908, 5.769, 9.714], [7.565, 13.381, 0.46], [4.548, 11.453, 0.639], [3.297, 3.917, 0.361], [4.971, 9.169, 11.868], [11.696, 9.241, 3.483], [9.659, 5.542, 8.786], [1.684, 9.809, 12.913], [8.577, 4.272, 2.286], [10.927, 6.561, 0.841], [4.766, 10.069, 4.245], [1.224, 6.487, 5.818], [10.757, 5.84, 4.939], [8.406, 9.198, 13.448], [11.189, 2.881, 0.411], [4.26, 6.36, 2.909], [2.302, 7.596, 9.539], [13.361, 10.519, 9.805], [1.482, 13.381, 0.451], [13.486, 5.081, 8.949], [8.186, 12.272, 7.197]]}}, "run_times": ["melt and quench on a learned NEP in LAMMPS, and an anneal on PET-MAD-S 1.6, 6 runs (100 atoms): 728 to 749 s each on 4 vCPUs (Intel Xeon).", "r²SCAN+rVV10 relaxation in VASP, 6 runs (100 atoms): 637 to 1,868 s each on 16 vCPUs (AMD EPYC, Intel Xeon).", "r²SCAN response to a field in VASP, 3 runs (100 atoms): 1,366 to 2,094 s each on 16 vCPUs (AMD EPYC, Intel Xeon).", "r²SCAN+rVV10 force constants in VASP, 3 runs (100 atoms): 502 to 652 s each on 16 vCPUs (AMD EPYC).", "r²SCAN+rVV10 elastic constants in VASP, 6 runs (100 atoms): 637 to 1,465 s each on 16 vCPUs (AMD EPYC, Intel Xeon).", "HSE06 levels in VASP, 4 runs (100 atoms): 91 to 178 s each on 16 vCPUs (AMD EPYC, Intel Xeon).", "r²SCAN optical spectrum in VASP, 4 runs (100 atoms): 402 to 771 s each on 16 vCPUs (AMD EPYC, Intel Xeon).", "r²SCAN response to a field in VASP, with no result: 102 s on 16 vCPUs (Intel Xeon)."]}